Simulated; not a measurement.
{"film": "amorphous In–Ga–Zn oxide (In:Ga:Zn = 1:1:4)", "defect": "one H in an oxygen vacancy", "method": "Plane-wave PAW DFT in VASP 6.6.1, with the potentials In_d, Ga_d_GW, Zn, O and H, at 450 eV, in a periodic amorphous cell of about 72 metal atoms, made self-consistent at the one k-point (¼, ¼, ¼). Each run begins with a rough one in PBEsol, which in a charged cell gives a BRMIX warning, as it starts from neutral atoms. Every run is a single point at a structure that r²SCAN relaxed in our DFT code, in a cell that a learned potential had quenched. A defect's structure is a minimum from a search about one site. It needn't be the lowest there, nor its charge the stable one. The cell has one defect for about 100 O, and a uniform background cancels any charge. Its O are matched to the perfect film's by the least movement, which also names any vacant site, and a distance from the defect is from the nearest of that site and its H. r²SCAN and LAK are meta-GGAs, and HSE06 is a screened hybrid. A shift is a core electron's binding energy, as XPS sees it, less its element's mean in the perfect cell. An initial-state shift has no hole, and is that of the depth of r²SCAN's 1s level, for the metals too. A shift with the hole comes from the cost in total energy of taking an electron from one atom's O 1s, In 3d, Ga 2p or Zn 2p shell and out of the cell, while the valence electrons relax, without spin, and the atoms and the other core electrons are held. That cost less the 1s level's depth is set against its mean over eight O, or two atoms of that metal, drawn at random from the perfect cell, and the difference is added to the initial-state shift. A defect's cell is aligned with the perfect one on the levels of the half of the atoms that lie furthest from the defect. The atoms described are any hydroxyl's O, the nearest metal to any H on metal and, where electrons are trapped, the nearby metal or pair of metals whose spheres gain most s electrons in r²SCAN. Beside an H, those must also match the metals that hold the electrons in our DFT code. If that leaves no O or no metal, the most changed one is added, which is that within 4 Å whose 1s level the defect moves most, up or down. In, Ga and Zn count as bonded to O within 2.65, 2.35 and 2.5 Å, and to H within 2.45, 2.2 and 2.25, and H to O within 1.3.", "film's_making": "The film is modelled by 6 cubic, periodic and stoichiometric cells of 156 atoms, with no surface and no hydrogen of their own. A learned potential cooled each from a melt, at 10 K/ps from 1,900 to 700 K, at no pressure. 2 more of this film's cells were dropped for beginning to crystallise. r²SCAN relaxed the cells to zero pressure, though a cube keeps a shear stress of about 1 GPa, and aged them: it put a vacancy (neutral, and +2) or a proton at each O, or a hydride beside each metal atom, relaxed, undid that and relaxed again, and kept any form that was over 0.04 eV lower with no O–O or metal–metal bond. A wider search can still find lower ones. A sputtered or ALD film isn't made so, and its structure may differ.", "known_errors": "An initial-state shift can have the wrong sign beside a defect: in our first 450 or so defects, r²SCAN's hole added 0.4 to 1.0 eV at a hydroxyl, and took 0.3 to 1.0 eV from a metal with trapped electrons, 0.2 ± 0.1 from a hydride's metal and 0.1 ± 0.2 from an O beside a vacancy. Beside a charged defect that was alone, with no free carriers, the shifts would be roughly 0.2 eV higher for each positive charge and lower for each negative one, which can be 100% of them, and that isn't added. The few drawn atoms leave the zero of the shifts with a hole unsure by about 0.04 eV, or 8% of a shift of 0.5 eV. In five defects' cells, a cutoff of 600 eV or four k-points moved r²SCAN's shifts by at most 0.01 eV, or 2% of their mean size. Between gases, such shifts were within about 5% of those of PySCF with all electrons, though each metal had only two or three gases. No larger cell was tried, and no second code has repeated a film.", "lab_check": "Against hydroxyls' measured O 1s shifts in eight crystalline hydroxides and oxyhydroxides, r²SCAN's were 14% (0.16 eV) off on average, mostly too small, which passes our bar of 25%. LAK's and HSE06's were 12% off. In amorphous InGaZnO₄, ZnGa₂O₄ and ZnAl₂O₄, seven separations of O 1s from a metal's line, less the same in that metal's own oxide, were 92% (0.23 eV) off in r²SCAN, which misses that bar, though the sources themselves scatter by 0.1 to 0.3 eV. The shifts of metal–metal bonds in GaSe and InSe had the right sign and were 33% too small, but are too few for a test. No shift at a vacancy or a hydride was checked.", "series": "XPS shifts: single H atoms in oxygen vacancies in amorphous In–Ga–Zn oxide (In:Ga:Zn = 1:1:4)", "cell": {"name": "cell 6, site 108", "atoms_with_no_defect": "In12 Ga12 Zn48 O84", "side_Å": 12.51, "film's_density_g/cm³": 5.7}, "charge": "−1", "hydrogen_is": "H on metal", "metals_about_the_vacant_site_in_the_perfect_film": "InZn2", "atoms_within_4_Å_of_the_defect_or_described_below,_by_their_numbers_in_this_cell,_xyz_in_Å": "the vacant site: 0.16 -0.94 -1.46; H 155: 0.00 0.00 0.00; Zn 70: -1.21 -1.04 -0.71; Zn 45: 0.71 -2.63 -1.67; In 9: -0.06 -0.51 -3.21; In 1: 1.41 -0.69 1.04; Zn 43: -0.77 2.06 0.86; Zn 29: 1.26 1.67 -1.39; O 135: -0.27 -2.04 1.51; O 76: 2.49 0.82 -0.07; O 91: -0.44 2.43 -0.99; O 82: -2.57 0.35 -0.76; O 101: 1.93 0.60 -2.94; O 93: -0.93 0.97 2.46; O 111: 2.38 -2.33 -0.41; O 79: -2.29 -2.66 -0.53; O 151: 2.09 -2.87 -3.03; Zn 41: -1.06 -0.89 2.91; Zn 27: -1.97 1.80 -1.98; O 127: -1.65 0.79 -3.64; O 138: 1.86 0.50 2.84; O 116: -0.04 -4.45 -1.58; O 74: 1.06 3.06 1.40; O 85: 0.40 -1.23 -5.06; Zn 64: 3.68 0.42 -1.60; Ga 16: 3.51 -2.67 -1.92; Zn 68: -2.00 -4.23 -1.68; In 4: 2.94 1.99 1.74; O 128: 2.47 -2.04 2.33", "about_this_form": ["A wider search in r²SCAN has since found a lower form at this site and charge.", "Its H is bonded as at charge +1, and metals nearby trap the two further electrons. Except in Ga-rich films with no In, such forms nearly always lie over their site's form at +1 in HSE06, even with the Fermi level at the conduction edge."], "atoms": [{"line": "O 1s of atom 135", "is": "the most changed O within 4 Å", "neighbours_(and_how_many_O_each_metal_has)": "Zn at 1.99 Å (4 O), In at 2.14 Å (6 O), In at 2.21 Å (5 O), In at 2.44 Å (6 O)", "from_the_defect_Å": 2.55, "in_the_perfect_film": "Zn at 2.00 Å (4 O), In at 2.09 Å (5 O), Zn at 2.09 Å (4 O), In at 2.37 Å (6 O)", "moved_from_there_Å": 0.4, "initial-state_shift_in_r²SCAN_eV": -0.38, "of_which_the_change_from_the_perfect_film_eV": -0.47, "shift_with_the_hole_eV": {"r²SCAN": -0.73, "LAK": -0.75, "HSE06": -0.73}}, {"line": "Zn 2p of atom 70", "is": "the nearest metal to an H on metal", "neighbours": "O at 1.94 and 1.95 Å; H at 1.75 Å; nearest metal Zn at 2.67 Å", "from_the_defect_Å": 1.56, "in_the_perfect_film": "O at 1.91, 1.92, 1.95 and 2.09 Å; nearest metal Zn at 3.00 Å", "moved_from_there_Å": 0.42, "initial-state_shift_in_r²SCAN_eV": 1.2, "of_which_the_change_from_the_perfect_film_eV": 1.31, "shift_with_the_hole_eV": {"r²SCAN": 0.4, "LAK": 0.37, "HSE06": 0.42}}, {"line": "In 3d of atom 9", "is": "a metal with a share of the trapped electrons", "neighbours": "O at 2.04, 2.10 and 2.30 Å; nearest metal Zn at 2.73 Å", "from_the_defect_Å": 1.82, "in_the_perfect_film": "O at 2.01, 2.05, 2.07 and 2.17 Å; nearest metal Zn at 2.96 Å", "moved_from_there_Å": 0.43, "s_electrons_gained_in_r²SCAN": 0.12, "initial-state_shift_in_r²SCAN_eV": 0.21, "of_which_the_change_from_the_perfect_film_eV": 0.16, "shift_with_the_hole_eV": {"r²SCAN": -0.26, "LAK": -0.3, "HSE06": -0.24}}], "other_atoms_within_4_Å": {"columns": "the atom (and its neighbours), its distance from the defect in Å, its initial-state shift in r²SCAN, and the change in that from the perfect film, in eV", "rows": ["Zn 45 (3 O, was 4 O) 1.79 1.04 0.89", "In 1 (5 O and 1 H, was 5 O) 1.88 0.10 -0.10", "Zn 43 (4 O) 2.36 0.05 -0.02", "Zn 29 (4 O) 2.51 0.01 -0.02", "O 76 (In2Zn2) 2.62 0.06 -0.38", "O 91 (Zn4) 2.66 -0.42 -0.06", "O 82 (GaZn2) 2.70 -0.36 -0.08", "O 101 (InGaZn2) 2.78 0.26 -0.20", "O 93 (Zn4) 2.80 -0.23 -0.10", "O 111 (InGa2Zn) 2.83 0.32 0.06", "O 79 (InZn3) 3.13 0.24 -0.01", "O 151 (GaZn2) 3.15 -0.41 0.07", "Zn 41 (4 O) 3.23 0.03 -0.10", "Zn 27 (4 O) 3.32 -0.44 0.04", "O 127 (InZn2) 3.32 -0.34 -0.09", "O 138 (In2Zn2) 3.43 -0.38 -0.03", "O 116 (Zn4) 3.51 0.50 -0.14", "O 74 (InZn3) 3.53 -0.12 -0.04", "O 85 (InGaZn) 3.62 -0.45 -0.23", "Zn 64 (4 O) 3.79 0.36 -0.03", "Ga 16 (4 O) 3.80 0.11 0.07", "Zn 68 (4 O) 3.94 0.27 -0.01", "In 4 (6 O) 3.96 -0.01 -0.07", "O 128 (In2GaZn) 3.96 -0.09 -0.10"]}, "initial-state_shifts_in_r²SCAN_of_the_cell's_83_O": {"mean_change_from_the_perfect_film_of_the_15_within_4_Å_eV": -0.12, "greatest_eV": {"here": 0.59, "at_the_same_sites_in_the_perfect_film": 0.64}, "number_over_+0.8_eV": {"here": 0, "at_the_same_sites_in_the_perfect_film": 0}}, "rough_addition_to_the_shifts_beside_the_defect_if_it_were_alone,_with_no_background_or_free_carriers,_as_a_point_charge_in_the_film's_calculated_static_permittivity_eV": -0.22, "mean_seconds_for_one_hole_on_16_vCPUs,_with_the_last_two_starting_from_r²SCAN's_orbitals": {"the start in PBEsol": 220, "r²SCAN": 350, "LAK": 411, "HSE06": 2433}, "run_times": ["r²SCAN ground state, with core levels and field gradients, in VASP, 2 runs (156 atoms): 546 to 728 s each on 16 vCPUs (Intel Xeon).", "single points with a core hole in r²SCAN, then LAK, then HSE06, in VASP, 3 runs (156 atoms): 3,140 to 3,866 s each on 16 vCPUs (AMD EPYC).", "LAK ground state, with core levels and field gradients, in VASP (156 atoms): 703 s on 16 vCPUs (Intel Xeon).", "HSE06 ground state, with core levels and field gradients, in VASP (156 atoms): 2,543 s on 16 vCPUs (AMD EPYC)."]}